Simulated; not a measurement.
{"formula": "K2SrMgCl6", "space_group": "P2_1/c", "property": "band gap", "method": {"name": "HSE06, without phonons or spin–orbit coupling, but for the values that name the coupling", "program": "dft"}, "notes": ["Coordinates of k are in the reciprocal axes of the conventional cell."], "structure": {"cell": {"a": 7.097, "b": 7.465, "c": 12.418, "beta": 124.27}, "sites": [["K", "4e", 0.2762, 0.0723, 0.7525], ["Sr", "2a", 0, 0, 0], ["Mg", "2d", 0.5, 0, 0.5], ["Cl", "4e", 0.1682, 0.0264, 0.2681], ["Cl", "4e", 0.2612, 0.6824, 0.0499], ["Cl", "4e", 0.3766, 0.2149, 0.053]], "relaxed_in": "r²SCAN+rVV10", "starting_structure": "a calculated one from the Alexandria database"}, "values": {"band_gap_eV": 6.84, "gap_type": "indirect, but nearly direct", "valence_top_at": "zone-boundary point k = (0.5, 0, 0)", "conduction_bottom_at": "Γ", "least_direct_gap_eV": 6.86, "least_direct_gap_at": "Γ", "band_gap_with_spin_orbit_eV": 6.83}, "ground_state": {"method": "r²SCAN+rVV10", "program": "dft", "energy_above_hull_meV_per_atom": 29, "band_gap_eV": 6.14, "magnetic_order": "none"}, "notes_on_the_results": {"notes": ["The gap with spin–orbit coupling is HSE06's, less the 0.01 eV that the coupling takes from the gap in r²SCAN on this structure."], "on_the_method": {"known_error": "In our tests on 19 halides to which it gave over 6 eV, HSE06 was 2 eV narrower than the measured gap on average."}}, "run_times": {"this_property": ["HSE06 single point with band energies (20 atoms, 12 k-points, bands at 7 k-points): 29 s on 16 vCPUs (Intel Xeon).", "r²SCAN single point (20 atoms, 24 k-points): 13 s on 4 vCPUs (Intel Xeon).", "r²SCAN single point (20 atoms, 72 k-points): 10 s on 16 vCPUs (Intel Xeon).", "r²SCAN single point with band energies, 2 runs (20 atoms, 24 k-points): 14 s (bands at 54 k-points) and 27 s (bands at 45 k-points) on 16 vCPUs (Intel Xeon).", "r²SCAN+SOC single point with band energies (20 atoms, 24 k-points, with a search for the band edges over many further k-points): 39 s on 16 vCPUs (Intel Xeon).", "Together these used 33 vCPU-minutes.", "Of these, the runs added for a study of the band edges with spin–orbit coupling (methods run: r²SCAN, r²SCAN+SOC) used 25 vCPU-minutes.", "A calculation may also rest on runs that weren't added for it."]}}